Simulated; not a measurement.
{"material": "amorphous Si₇₈Mg₂₂ oxide", "family": "silicate glasses and oxynitrides", "design": {"base": "Si", "second": "Mg", "second_percent": 22, "third": null, "third_percent": 0, "fourth": null, "fourth_percent": 0, "nitrogen": 0}, "nominal_atomic_percent": {"Mg": 7.91, "O": 64.03, "Si": 28.06}, "method": "One cell of this glass, which learned potentials quenched from the melt and DFT then relaxed. One cell's values scatter about the glass's. Springs kept the hot anions from pairing. So fast a quench leaves more disorder than a real glass has, and the composition may really crystallise or unmix. VASP then calculated the cells in r²SCAN+rVV10 at one k-point, without spin. A cell counts as relaxed if no force is over 0.15 eV/Å. A learned potential proposes how the ions follow a strain or a field, and directions in which it slides are pinned. That can leave one cell's modulus a fifth too high. The moduli are Voigt's averages, an upper bound. Neighbours are counted within 1.32 times the cation's usual distance to its three nearest anions, and their means are over the cations. The mean bond length averages each kind of bond's median. The formation energy is from the elements' crystals and molecules, whose runs had their own cutoff and k-meshes, with no correction. The electrons' responses are plain r²SCAN's. The spectrum is of independent electrons on a finer mesh, with the empty bands raised by HSE06's shift. Tauc's line is fitted where α is 30,000 to 200,000 per cm, and no gap is given where it ends well below the cells' lowest transitions. The index is at 633 nm, from ε∞ in a finite field, with that spectrum's dispersion.", "check_against_measurements": {"summary": "Against measurements on dense films and bulk glasses of oxides and oxynitrides, this method's mean error, and its root-mean-square error in a change, were: density 1% low and 5% (45 cases); Young's modulus 18% low and 21% (29 cases); index 1% high and 3% (34 cases); dielectric constant κ 3% low and 37% (76 cases); Tauc gap 13% low and 23% (31 cases, and 1 with no value). Over amorphous materials of all sorts, they were 1% high and 2% for 50 bond lengths, and 1% high and 13% for 53 coordination numbers. No formation energy or thermal conductivity was compared.", "properties": {"density": {"bar": "met", "least_change_taken_as_resolved": "12%"}, "Young's modulus": {"bar": "missed, with an error in a change of 21% (23% among films), against a bar of 11% and 64% for predicting no change", "least_change_taken_as_resolved": "26%"}, "refractive index": {"bar": "missed, with an error in a change of 4.1% among films, against a bar of 3.5% and 19% for predicting no change", "least_change_taken_as_resolved": "7%"}, "dielectric constant κ": {"bar": "missed, with an error in a change of 37% (45% among films), against a bar of 15% and 90% for predicting no change", "least_change_taken_as_resolved": "57%"}, "Tauc gap": {"bar": "missed, with an error in a change of 23%, against a bar of 9% and 39% for predicting no change", "least_change_taken_as_resolved": "26%"}, "mean bond length": {"bar": "missed, with an error in a change of 2.7% among films, against a bar of 2% and 22% for predicting no change", "least_change_taken_as_resolved": "4%"}, "mean coordination number": {"bar": "missed, with an error in a change of 13% (15% among films), against a bar of 10% and 69% for predicting no change", "least_change_taken_as_resolved": "17%"}}}, "atoms_in_the_cell": {"Mg": 8, "O": 64, "Si": 28}, "density_g_per_cm3": 2.263, "youngs_modulus_gpa": 72.979, "mean_coordination": 4.111, "mean_bond_length_angstrom": 1.712, "formation_energy_ev_per_atom": -2.972, "bulk_modulus_gpa": 53.136, "shear_modulus_gpa": 28.707, "failures": [], "structure_from_the_learned_potential": {"cubic_cell_side_angstrom": 11.391, "positions_angstrom": {"Mg": [[6.16, 8.95, 10.449], [1.062, 10.421, 8.32], [5.761, 7.569, 6.927], [9.341, 7.925, 4.601], [0.44, 9.301, 5.656], [4.401, 10.406, 0.811], [0.174, 10.571, 2.714], [0.858, 10.966, 11.309]], "O": [[3.337, 9.977, 2.257], [4.855, 2.879, 1.564], [4.012, 1.027, 11.132], [11.39, 2.133, 5.235], [5.949, 4.416, 6.375], [3.742, 11.145, 4.57], [5.931, 6.81, 5.197], [8.911, 1.459, 9.029], [10.753, 7.936, 10.748], [8.607, 7.342, 9.384], [7.943, 1.916, 6.559], [10.187, 3.07, 7.41], [8.798, 0.074, 11.252], [3.198, 1.716, 8.639], [1.346, 10.083, 4.098], [8.612, 8.383, 6.935], [1.074, 0.545, 1.572], [2.577, 1.828, 3.416], [9.91, 6.114, 7.4], [5.615, 4.961, 9.02], [11.364, 4.742, 5.761], [7.81, 3.773, 8.303], [5.229, 4.536, 3.787], [10.16, 0.645, 3.318], [1.434, 3.108, 7.223], [0.266, 9.471, 1.137], [4.296, 8.75, 11.082], [2.3, 10.861, 9.938], [9.861, 9.745, 4.207], [8.839, 10.199, 8.975], [2.317, 2.742, 0.949], [2.598, 7.697, 9.267], [10.946, 9.469, 7.457], [3.341, 8.568, 4.614], [6.311, 10.47, 0.377], [11.052, 11.332, 9.821], [9.287, 2.951, 4.078], [2.008, 9.176, 6.877], [4.697, 9.427, 6.64], [6.486, 11.184, 6.951], [8.286, 10.504, 2.213], [9.323, 4.804, 2.332], [4.757, 11.025, 8.951], [4.066, 6.191, 10.832], [1.431, 0.461, 7.139], [4.043, 3.58, 10.555], [1.118, 6.439, 7.407], [5.127, 1.924, 3.981], [7.243, 6.262, 7.558], [1.894, 7.547, 0.346], [3.668, 7.151, 6.934], [0.238, 2.734, 2.685], [8.162, 8.893, 11.361], [9.074, 10.987, 6.547], [11.045, 7.411, 5.399], [3.401, 1.925, 5.991], [3.071, 5.198, 8.629], [6.199, 8.898, 8.508], [8.857, 6.45, 0.428], [11.093, 6.834, 1.708], [7.714, 4.988, 4.5], [8.777, 7.3, 2.962], [7.731, 0.154, 4.519], [7.149, 3.194, 2.66]], "Si": [[5.536, 10.199, 7.803], [2.939, 9.945, 3.78], [3.512, 0.473, 9.61], [9.471, 0.117, 9.768], [3.325, 8.641, 6.216], [10.635, 2.155, 3.814], [11.242, 6.209, 6.436], [3.21, 7.597, 10.787], [9.51, 6.37, 1.935], [8.35, 4.037, 3.362], [7.888, 10.396, 0.664], [0.056, 3.253, 6.416], [5.562, 3.139, 3.003], [3.817, 2.574, 0.38], [9.402, 9.757, 7.521], [6.149, 5.276, 4.939], [4.186, 4.961, 9.779], [6.629, 4.731, 7.794], [9.162, 7.68, 10.843], [3.689, 1.356, 4.513], [8.947, 10.931, 3.625], [8.746, 2.532, 7.835], [8.666, 6.996, 7.837], [2.557, 6.621, 8.052], [1.565, 1.949, 2.155], [2.333, 1.737, 7.221], [7.736, 0.385, 6.128], [0.354, 7.933, 0.694]]}}, "structure_relaxed_by_dft": {"cubic_cell_side_angstrom": 11.374, "positions_angstrom": {"Mg": [[6.159, 8.924, 10.444], [1.053, 10.391, 8.31], [5.756, 7.569, 6.917], [9.309, 7.912, 4.587], [0.422, 9.281, 5.639], [4.402, 10.392, 0.803], [0.173, 10.549, 2.712], [0.848, 10.95, 11.292]], "O": [[3.324, 9.975, 2.245], [4.857, 2.861, 1.571], [4.007, 1.02, 11.124], [0.019, 2.113, 5.237], [5.92, 4.421, 6.364], [3.738, 11.12, 4.576], [5.934, 6.821, 5.185], [8.896, 1.462, 9.009], [10.756, 7.911, 10.719], [8.604, 7.342, 9.355], [7.918, 1.928, 6.543], [10.169, 3.076, 7.393], [8.781, 0.087, 11.233], [3.198, 1.719, 8.637], [1.343, 10.058, 4.093], [8.582, 8.382, 6.901], [1.064, 0.546, 1.572], [2.579, 1.817, 3.411], [9.884, 6.109, 7.361], [5.596, 4.977, 9.005], [11.357, 4.729, 5.734], [7.79, 3.777, 8.295], [5.227, 4.532, 3.777], [10.15, 0.647, 3.323], [1.432, 3.1, 7.229], [0.248, 9.459, 1.135], [4.29, 8.749, 11.052], [2.295, 10.835, 9.93], [9.852, 9.729, 4.213], [8.805, 10.188, 8.954], [2.317, 2.747, 0.952], [2.579, 7.688, 9.254], [10.92, 9.442, 7.445], [3.35, 8.547, 4.599], [6.309, 10.445, 0.378], [11.033, 11.298, 9.799], [9.289, 2.956, 4.101], [1.993, 9.154, 6.857], [4.681, 9.411, 6.643], [6.484, 11.153, 6.94], [8.298, 10.481, 2.208], [9.309, 4.798, 2.339], [4.759, 11.013, 8.95], [4.055, 6.187, 10.82], [1.449, 0.443, 7.135], [4.052, 3.571, 10.544], [1.107, 6.433, 7.387], [5.13, 1.912, 3.987], [7.226, 6.259, 7.542], [1.899, 7.545, 0.36], [3.661, 7.133, 6.926], [0.241, 2.743, 2.688], [8.177, 8.884, 11.341], [9.07, 10.992, 6.537], [11.023, 7.398, 5.365], [3.402, 1.931, 5.986], [3.045, 5.183, 8.629], [6.192, 8.873, 8.501], [8.848, 6.428, 0.411], [11.073, 6.822, 1.71], [7.708, 4.982, 4.513], [8.744, 7.301, 2.94], [7.713, 0.154, 4.509], [7.152, 3.174, 2.672]], "Si": [[5.528, 10.181, 7.8], [2.936, 9.927, 3.774], [3.505, 0.469, 9.601], [9.451, 0.12, 9.747], [3.316, 8.622, 6.203], [10.629, 2.153, 3.82], [11.223, 6.198, 6.406], [3.204, 7.594, 10.772], [9.488, 6.361, 1.925], [8.346, 4.029, 3.374], [7.886, 10.381, 0.663], [0.062, 3.246, 6.408], [5.564, 3.129, 3.008], [3.819, 2.568, 0.386], [9.379, 9.748, 7.501], [6.137, 5.28, 4.932], [4.172, 4.955, 9.768], [6.608, 4.731, 7.783], [9.163, 7.663, 10.816], [3.689, 1.35, 4.512], [8.937, 10.916, 3.626], [8.727, 2.539, 7.819], [8.647, 6.995, 7.809], [2.544, 6.607, 8.039], [1.564, 1.949, 2.154], [2.336, 1.733, 7.217], [7.721, 0.395, 6.117], [0.354, 7.918, 0.697]]}}, "run_times": ["melt and quench on the learned potential PET-MAD-S 1.6 (with VASP's single points, to correct its pressure), 6 runs (100 atoms): 4,690 to 6,564 s each on 4 vCPUs (AMD EPYC).", "r²SCAN+rVV10 relaxation in VASP, 6 runs (100 atoms): 219 to 513 s each on 16 vCPUs (AMD EPYC, Intel Xeon).", "r²SCAN response to a field in VASP, 4 runs (100 atoms): 860 to 1,780 s each on 16 vCPUs (AMD EPYC, Intel Xeon).", "r²SCAN response to a field in VASP (again, by damped steps, as the Born charges had missed their sum rule), 2 runs (100 atoms): 1,414 to 1,898 s each on 16 vCPUs (AMD EPYC).", "r²SCAN+rVV10 force constants in VASP, 4 runs (100 atoms): 515 to 1,082 s each on 16 vCPUs (AMD EPYC).", "r²SCAN+rVV10 elastic constants in VASP, 6 runs (100 atoms): 725 to 1,249 s each on 16 vCPUs (AMD EPYC, Intel Xeon).", "HSE06 levels in VASP, 4 runs (100 atoms): 118 to 178 s each on 16 vCPUs (AMD EPYC, Intel Xeon).", "r²SCAN optical spectrum in VASP, 4 runs (100 atoms): 382 to 762 s each on 16 vCPUs (AMD EPYC)."]}